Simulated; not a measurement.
{"formula": "Sr2Cu2TeO6Br2", "space_group": "P2_1/c", "property": "magnetic ground state among collinear orders", "method": {"name": "r²SCAN+U (U = 3 eV on Cu)", "program": "dft", "known_error": "It can choose the wrong order, or give one to a crystal that really has none, and on three antiferromagnets of divalent Cu in our tests, r²SCAN with a U made the strongest coupling 1.3 to 1.9 times the measured one. Its competing phases and elements may have used one too. Put on one zero, their energies agreed within 0.13 meV per atom in nine of ten, but about one magnetic run in fifty ended in another state."}, "notes": ["The moments are spins alone, and a site's is that within a sphere whose radius is about 0.4 of its atom's shortest bond.", "A label such as O2 counts that element's sites, in the structure's order.", "The values with spin–orbit coupling rest on a further run, with no atom moved and the spins started along c. All the others leave it out.", "In our tests on ten oxides and oxychlorides of divalent Cu, the gap in r²SCAN with a U missed measured ones by 0.4 eV on average, and was from 1.0 too narrow to 0.4 too wide."], "caution": "Some of these results are doubtful; see the notes after them.", "structure": {"cell": {"a": 9.47, "b": 5.205, "c": 9.401, "beta": 95.13}, "sites": [["Sr", "4e", 0.276, 0.103, 0.6824], ["Cu", "4e", 0.0801, 0.5159, 0.865], ["Te", "2a", 0, 0, 0], ["Br", "4e", 0.3874, 0.6126, 0.8368], ["O", "4e", 0.0342, 0.164, 0.1861], ["O", "4e", 0.1159, 0.7032, 0.0461], ["O", "4e", 0.1623, 0.1877, 0.9421]], "relaxed_in": "r²SCAN+U (U = 3 eV on Cu)", "starting_structure": "a measured one from the Crystallography Open Database"}, "values": {"magnetic_order": "antiferromagnetic", "kind_of_order_is_decided_in_this_method": true, "net_moment_μB_per_formula_unit": 0.0, "site_moments_μB": {"Cu": [0.68, -0.68], "O2": [0.07, -0.07], "O3": [0.09, -0.09]}, "with_spin_orbit": {"sizes_of_spin_moments_μB": {"Cu": 0.67}}, "without_it_on_the_same_k_points": {"sizes_of_spin_moments_μB": {"Cu": 0.68}}, "list_of_orders": [{"order": "the ground state's order (spins opposed in all of the Cu–Cu pairs at 3.08 Å, all at 3.61 Å and all at 8.18 Å)", "energy_meV_per_magnetic_atom": -26}, {"order": "spins opposed in all of the Cu–Cu pairs at 3.08 Å, all at 3.61 Å and none at 8.18 Å", "energy_meV_per_magnetic_atom": -26}, {"order": "spins opposed in none of the Cu–Cu pairs at 3.08 Å, all at 3.61 Å and none at 8.18 Å", "energy_meV_per_magnetic_atom": -16.6}, {"order": "spins opposed in none of the Cu–Cu pairs at 3.08 Å, all at 3.61 Å and all at 8.18 Å", "energy_meV_per_magnetic_atom": -16.6}, {"order": "parallel spins", "energy_meV_per_magnetic_atom": 0}]}, "ground_state": {"method": "r²SCAN+U", "program": "dft", "energy_above_hull_meV_per_atom": 0}, "notes_on_the_results": {"notes": ["By their coarse meshes of k-points, the list's energies can be several meV off.", "Spins are opposed in all of the Cu–Cu pairs at 3.08 Å and in all at 3.63 Å. The spins form alternating (001) layers, 2.1 to 2.5 Å apart.", "This is the lowest state found from 16 collinear starts. The list's distances and energies, per Cu, are from rougher runs with fewer k-points, on the structure relaxed from parallel spins. With the two compared states relaxed and with the full k-points, this state lies 28 meV per Cu below parallel spins. The list leaves out further states, from −15.7 up.", "The electrons with a U may settle in several states, and this is the lowest that a search found in this cell."]}}